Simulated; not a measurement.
{"formula": "K4Pd(PO4)2", "space_group": "C2/m", "property": "refractive index and optical absorption", "method": {"name": "r²SCAN by independent particles, moved to HSE06's gap, without excitons, local fields, phonons or spin–orbit coupling", "program": "dft", "known_error": "In our tests on 54 crystals with direct gaps over 1.2 eV, it missed the refractive index measured below the gap by 3% on average, while Abbe numbers were about a quarter too high, and absorption near the edge was often only half the measured."}, "notes": ["If this gap lies between the filled and the empty d levels of Pd, excitations within that shell can absorb light far below it.", "The onsets share the error of HSE06's gap. We have no test on such crystals, and in our tests on nine compounds of Pd, Pt or Ir without moments, none an oxide, fluoride or chloride, HSE06 missed the measured gap by 0.3 eV on average, either way.", "Coordinates of k are in the reciprocal axes of the conventional cell.", "The remaining notes are on the crystal's structure and ground state.", "In our tests on compounds of Rh, Ir, Pd, Pt or Au with oxygen or a halogen, the gap in r²SCAN was typically 30 to 50% narrower than HSE06's, which may itself be too wide."], "caution": "Some of these results are doubtful; see the notes after them.", "structure": {"cell": {"a": 9.103, "b": 7.795, "c": 7.144, "beta": 97.87}, "sites": [["K", "4g", 0, 0.2511, 0], ["K", "4i", 0.3342, 0, 0.355], ["Pd", "2c", 0, 0, 0.5], ["P", "4i", 0.2273, 0, 0.7815], ["O", "4i", 0.2156, 0, 0.9917], ["O", "4i", 0.3873, 0, 0.7432], ["O", "8j", 0.1367, 0.1544, 0.6781]], "relaxed_in": "r²SCAN", "starting_structure": "a calculated one from the Open Quantum Materials Database"}, "values": {"refractive_index_at_long_wavelengths": 1.61, "electronic_permittivity": 2.6, "refractive_index_at_589_nm": 1.63, "refractive_index_at_589_nm_by_polarisation": {"along b": 1.56, "at 41° from a": 1.57, "at 48° from c": 1.76}, "birefringence_at_long_wavelengths": 0.169, "birefringence_at_589_nm": 0.194, "abbe_number": 38, "onset_of_direct_absorption_at_1_per_μm_eV": 5.11, "onset_above_band_gap_eV": 1.07, "onset_of_direct_absorption_at_10_per_μm_eV": 5.59, "direct_absorption_at_589_nm_per_μm": 0, "efficiency_of_an_ideal_solar_cell_0.5_μm_thick_by_direct_absorption_percent": 0.0}, "ground_state": {"method": "r²SCAN", "program": "dft", "energy_above_hull_meV_per_atom": 6, "magnetic_order": "none"}, "notes_on_the_results": {"notes": ["Every transition is moved up by 1.61 eV, which makes the least direct gap 4.08 eV, as in HSE06. The band gap in HSE06 is 4.05 eV, and without phonons nothing is absorbed between the two.", "The transition across r²SCAN's least direct gap, at a point near k = (0.41, 0.22, 0.38), is forbidden or nearly so: its Kane energy 2|p|²/m is under 0.01 eV. The first transition at that point whose mean Kane energy is 1 eV or more lies 1.58 eV higher.", "Direct absorption that is under 1 per μm, but can still matter in a thick piece, begins at the least direct gap of 4.08 eV.", "Some polarisation reaches 1 per μm at 4.24 eV, but from 4.32 to 5.09 eV none does, and only at 5.19 eV do they all. The first polarisation lies at 28° from c and the last along b, 90° apart. In between, the strongest absorption falls back to 0.00 per μm, at 4.50 eV.", "Up to 11 eV, the mean ε₂, smoothed by 0.1 eV, has 5 peaks, of which the lowest in energy and the most prominent are 0.30 at 5.2 eV, 6.7 at 5.7 eV, 2.3 at 7.6 eV and 1.3 at 8.2 eV.", "A weaker band lies below the main absorption, and the onset at 1 per μm may be either's.", "The remaining notes are on the crystal's structure and ground state.", "The crystal's relaxation began in space group P-1 with 15 atoms in the primitive cell, and ended within 0.03 Å of the higher symmetry of space group C2/m."]}, "run_times": {"this_property": ["HSE06 single point with band energies (15 atoms, 48 k-points, bands at 8 k-points): 42 s on 16 vCPUs (Intel Xeon).", "r²SCAN single point with independent-particle optics (15 atoms, 72 k-points, 36-point k-mesh for the optics, 113 bands, k·p interpolation between the k-points): 1.9 min on 4 vCPUs (Intel Xeon).", "r²SCAN single point with independent-particle optics (15 atoms, 72 k-points, 1 k-point for the optics, 28 empty bands): 31 s on 4 vCPUs (Intel Xeon).", "Together these used 21 vCPU-minutes."]}}